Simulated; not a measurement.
{"formula": "FrKMnBr4", "space_group": "P2_1/m", "property": "band gap", "method": {"name": "HSE06, without phonons or spin–orbit coupling, but for the values that name the coupling", "program": "dft"}, "notes": ["Excitations within a partly filled d shell can absorb light far below this gap.", "That is with the moments along c, and is only an estimate, since a magnet's band edges may be other states in the two methods.", "The remaining notes are on the crystal's structure and ground state.", "Nearly all the compounds of Fr from which the hull is built are copies of like elements' compounds, so a missing competing phase is likelier than usual.", "r²SCAN+U+rVV10 can choose the wrong magnetic order, or give one to a crystal that really has none."], "caution": "The crystal's structure or ground state is in some doubt; see the notes after the results.", "values": {"band_gap_eV": 4.59, "gap_type": "direct", "valence_top_at": "Γ", "conduction_bottom_at": "Γ", "least_direct_gap_eV": 4.59, "band_gap_with_spin_orbit_eV": 4.53, "sizes_of_the_largest_moments_within_atomic_spheres_μB": {"Mn": 4.38}}, "structure": {"cell": {"a": 6.721, "b": 7.623, "c": 10.629, "beta": 113.78}, "sites": [["Fr", "2e", 0.1845, 0.25, 0.4114], ["K", "2e", 0.3091, 0.25, 0.9676], ["Mn", "2e", 0.6741, 0.25, 0.7925], ["Br", "2e", 0.8809, 0.25, 0.6455], ["Br", "2e", 0.8879, 0.25, 0.0469], ["Br", "4f", 0.5669, 0.0127, 0.2556]], "relaxed_in": "r²SCAN+U+rVV10 (U = 1.7 eV on Mn)", "starting_structure": "a guess, made by putting other elements into another crystal's structure, with its cell estimated from like compounds, by learned potentials and a fit to DFT's volumes"}, "ground_state": {"method": "r²SCAN+U+rVV10", "program": "dft", "energy_above_hull_meV_per_atom": 44, "band_gap_eV": 3.99, "band_gap_with_spin_orbit_eV": 3.93, "magnetic_order": "antiferromagnetic"}, "notes_on_the_results": {"notes": ["The gap with spin–orbit coupling is HSE06's, less the 0.06 eV that the coupling takes from the gap in r²SCAN+U+rVV10 on this structure.", "The remaining notes are on the crystal's structure and ground state.", "The crystal's relaxation moved far from the starting structure."], "on_the_method": {"known_error": "We have no test on such salts of divalent manganese, and in our tests on ten ionic halides without moments, to which it gave 4 to 6 eV, HSE06 was 1.1 to 2.6 eV narrower than the measured band gap."}}, "run_times": {"this_property": ["HSE06 single point with band energies (14 atoms, 12 k-points, bands at 6 k-points, spin-polarised): 51 s on 32 vCPUs (Intel Xeon)."]}}